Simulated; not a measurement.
{"formula": "Hf2Au2Al", "space_group": "Cmmm", "property": "optical response and colour of a metal", "method": {"name": "r²SCAN", "program": "dft", "known_error": "In our tests on 21 metals, its reflectance near 633 nm missed the measured one by 4 percentage points in the median, but by 19 to 28 in copper, TiN and AuAl₂, and in an earlier test by 38 in VN."}, "notes": ["The spectrum is that of independent particles, without local fields or spin–orbit coupling. The free electrons' damping isn't calculated, but taken as 0.1 eV. The transitions between bands are smeared by 0.1 eV, and their lifetimes, which would smooth peaks and dips, are left out.", "A reflectance is a flat surface's at normal incidence, and the colour is that of its mirror reflection in daylight. They and ε are means over polarisations. The film is free-standing and has that mean ε, and the sunlight is AM1.5G. The sphere is far smaller than the wavelength, and a value for a range is a mean over photon energy.", "r²SCAN puts the filled d bands of Au too high, so any transitions from them begin too low, in a true metal by some tenths of an eV.", "The lowest plasmon is taken as the first energy at which ε₁ rises through zero with an ε₂ under 2, or under 5 if that zero is sharp. The strongest peak of energy loss can lie far higher. Over 8 eV ε₁ often grazes zero, so the plasmon can be many eV wide, and another zero could have counted. Its energy hasn't been tested against measurement."], "values": {"unscreened_plasma_energy_of_free_electrons_eV": 4.36, "least_unscreened_plasma_energy_over_polarisations_eV": 3.23, "polarisation_of_plasmon_and_onset": "along c", "lowest_plasmon_eV": 14.27, "interband_onset_eV": null, "reflectance_percent": {"450 nm": 48, "550 nm": 51, "633 nm": 51, "650 nm": 52}, "permittivity_at_633_nm": {"ε1": -0.65, "ε2": 16}, "interband_ε2": {"0.5 eV": 73, "0.75 eV": 54, "1 eV": 33, "1.25 eV": 24, "1.5 eV": 19, "2 eV": 16, "3 eV": 14, "5 eV": 8.5}, "plasmonic_quality_−ε1/ε2_at_633_nm": 0.04, "colour_CIELAB": {"L*": 77, "a*": -1, "b*": 2, "C*": 3}, "sunlight_absorbed_by_an_opaque_piece_percent": 41, "daylight_through_a_10_nm_film_percent": 27, "width_of_hyperbolic_range_eV": 0.0, "absorption_of_a_small_sphere_in_water_um2_per_um3": {"400 to 700 nm": 17, "700 to 1350 nm": 5.8}, "mean_interband_ε2_from_800_to_2500_nm": 38}, "structure": {"cell": {"a": 4.443, "b": 13.687, "c": 3.058}, "sites": [["Hf", "4i", 0, 0.1123, 0], ["Au", "4j", 0, 0.3094, 0.5], ["Al", "2c", 0.5, 0, 0.5]], "relaxed_in": "r²SCAN", "starting_structure": "a calculated one from the Alexandria database"}, "ground_state": {"method": "r²SCAN", "program": "dft", "energy_above_hull_meV_per_atom": 108, "magnetic_order": "none"}, "notes_on_the_results": {"notes": ["The free electrons' plasma energy is 4.36 eV (4.0 along a, 3.2 along b and 5.6 along c). The plasmon is given for light polarised along c, where the crystal conducts best. That polarisation's ε₁ first rises through zero at 3.86 eV, but with an ε₂ of 9.3 that is too damped to count as a plasmon. The lowest zero that is sharp, or has little loss, is the plasmon at 14.27 eV.", "For light polarised along c, the ε₂ of the transitions between bands is already over 1 at 0.3 eV, the lowest energy that is looked at, so no onset is given. A clear window, in which it stays under 1 just above the plasmon, is looked for only where the plasmon lies under 5 eV.", "At 633 nm, by axis, ε is −0.66 + 14i along a, 4.0 + 17i along b and −5.3 + 18i along c. Depending on the polarisation, it reflects 48% along a, 48% along b and 58% along c, a contrast of 10 points.", "The absorption of a small sphere of it in water has no strong, clear peak between 0.5 and 5 eV, but rises to 51 μm² per μm³ by 5 eV. The sphere's plasmon needs ε₁ near −3.5 and a small ε₂.", "From 4.47 eV to 6.71 eV, ε₁ is negative for one polarisation and positive for another, and that is the widest of several such stretches. But to count as hyperbolic it has to be larger in size than ε₂ in both, and no such range is 0.05 eV wide. Within that stretch it comes nearest at 5.97 eV, where ε is 2.8 + 9.4i along a, −2.3 + 7.9i along b and −1.1 + 8.7i along c."]}, "run_times": {"this_property": ["r²SCAN single point with independent-particle optics (5 atoms, 640 k-points, 160-point k-mesh for the optics, 87 bands, k·p interpolation between the k-points): 92 s on 4 vCPUs (Intel Xeon)."]}}